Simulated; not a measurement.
{"material": "amorphous SiO₂ on monolayer WS₂", "family": "amorphous insulators on monolayer channels", "design": {"channel": "WS2", "host": "Si", "guest": "Si", "share": 0.1, "nitrogen": 0}, "what": "one periodic stack of amorphous SiO₂ and monolayer WS₂, with two interfaces", "formula": "W12H8O88S24Si42", "method": "A stack is periodic, with one perfect trigonal prismatic sheet of 12 formula units between the two faces of a film of the insulator. The film was melted and quenched alone by the learned potential PET-MAD, with every mass set to 25 u, and four hydrogens on each face, which extra anions balance (two H₂O in an oxide). Restraints kept it within 21 Å, the anions apart, and each hydrogen on an anion near its face. That potential, with D3's dispersion, laid the sheet on the film and set the stack's height. Then r²SCAN+rVV10 relaxed its atoms for up to about eight steps at Γ, and r²SCAN at one other k-point lined up the sheet and the film's middle by the potentials at their atoms. The insulator's edges are medians over 6 cells of the glass alone, which PET-MAD quenched and r²SCAN relaxed. They are from PBE0 with 1/ε∞ of exact exchange, in one snapshot of PET-MAD's zero-point and 300 K vibrations. The sheet is cut from the 2H crystal, as r²SCAN+rVV10 relaxes that. Its edges are the free sheet's in HSE06, each moved as spin–orbit coupling moves r²SCAN's. The code is our DFT code, but for the crystal, the spin–orbit shifts and the glass's ε∞, which are VASP's.", "check_against_measurements": {"summary": "This method failed its check, against 20 barriers for holes by photoemission on MoS₂ and WS₂ of one or more layers. A change of insulator was 1.31 eV off (root mean square), where 0.5 was allowed and predicting no change gives 1.28. The values were 1.0 eV off, and the worst, one each of TiO₂ and ZnO, 2.5 eV. Three changes of channel on silica were 0.95 eV off, against 0.57. Six conduction edges by internal photoemission were from 0.4 eV too low to 1.4 eV too high. These figures are from before hydrogen was tethered to the anions in the melt. The channel's gap, which the barrier for electrons subtracts, is unchecked, as are the density, the permittivity and the bonds.", "properties": {}}, "caveats": ["The barriers rest on the dipoles of the film's faces, which the potential and the assumed amount of hydrogen set, and the standard errors leave that out. The potential feels no long-range field, and nothing keeps a film unpolarised. So a stack's barriers are for the film's middle, between faces whose own can differ by 2 eV. An insulator that is grown on a sheet may meet it quite differently, and its screening of the sheet's gap isn't included.", "A stack has a gap if r²SCAN gives it over 0.3 eV at its one k-point. The others are averaged in, and the mean is unsound if they are the majority.", "By our own rule, a cell is partly crystallised if its cations' strongest Bragg peak is over half a perfect crystal's. Glassy ones have 0.15 to 0.4 of it, and some lie between.", "The hybrid's gaps of these glasses can miss those of real films by about 2 eV either way. Silica's is 9.9 eV against a measured 8.9 (Afanas'ev and Stesmans, 2000).", "The quick quench leaves defects in some films, such as molecules of water, or silicon with under four anions."], "against_photoemission": "In this design's mean, the barrier for holes is 0.62 eV above one group's measured value. In this design's estimate for four sheets, against channels of more than one layer, the insulator's conduction edge over the channel's valence edge is 0.86 eV above one group's measured value, and the barrier for holes is 0.50 eV above one group's measured value.", "this_stack": {"electron_barrier_ev": 1.525, "hole_barrier_ev": 6.215, "r2scan_gap_at_one_k_point_ev": 2.461}, "mean_of_all_stacks": {"electron_barrier_ev": 3.15, "hole_barrier_ev": 4.59, "percent_with_a_gap": 81.25}, "partly_crystallised": false, "strongest_bragg_peak_of_the_cations": 0.215, "closest_pair_across_without_hydrogen": {"atoms": "S–O", "angstrom": 3.06}, "hydrogens_on_no_anion": 0, "quench_ps": 13.8, "structure_from_learned_potential": {"lattice_angstrom": [[10.97, 0.0, 0.0], [-5.485, 9.5, 0.0], [0.0, 0.0, 27.266]], "sites_fractional": [["W", 0.1766, 0.681, 0.0485], ["S", 0.843, 0.3476, 0.9918], ["S", 0.8404, 0.3486, 0.1063], ["W", 0.3414, 0.0143, 0.0489], ["S", 0.0097, 0.6812, 0.9914], ["S", 0.0098, 0.6811, 0.105], ["W", 0.1761, 0.181, 0.0494], ["S", 0.8419, 0.8489, 0.9921], ["S", 0.8423, 0.8465, 0.1064], ["W", 0.3415, 0.5142, 0.0489], ["S", 0.0083, 0.1825, 0.9941], ["S", 0.0088, 0.1809, 0.1069], ["W", 0.5087, 0.848, 0.0491], ["S", 0.1746, 0.5136, 0.9917], ["S", 0.1765, 0.5163, 0.1066], ["W", 0.5081, 0.3474, 0.048], ["S", 0.1746, 0.0147, 0.9915], ["S", 0.1745, 0.0136, 0.1063], ["W", 0.6753, 0.681, 0.0488], ["S", 0.3406, 0.347, 0.9913], ["S", 0.3433, 0.3483, 0.1061], ["W", 0.841, 0.0136, 0.0498], ["S", 0.5086, 0.6811, 0.9916], ["S", 0.509, 0.6812, 0.1062], ["W", 0.675, 0.1809, 0.0488], ["S", 0.3429, 0.8488, 0.9917], ["S", 0.3416, 0.8479, 0.1062], ["W", 0.8418, 0.5141, 0.0482], ["S", 0.5081, 0.1802, 0.9913], ["S", 0.5085, 0.182, 0.1058], ["W", 0.0088, 0.848, 0.0486], ["S", 0.6757, 0.5152, 0.991], ["S", 0.6741, 0.5134, 0.1051], ["W", 0.0091, 0.3496, 0.0499], ["S", 0.6763, 0.0146, 0.9919], ["S", 0.6747, 0.0149, 0.1066], ["O", 0.6947, 0.0035, 0.6164], ["Si", 0.5467, 0.2793, 0.6496], ["Si", 0.517, 0.3697, 0.551], ["O", 0.306, 0.0669, 0.7732], ["O", 0.3088, 0.4931, 0.7905], ["O", 0.6755, 0.7891, 0.6672], ["O", 0.4169, 0.2068, 0.4251], ["O", 0.929, 0.5366, 0.6196], ["Si", 0.8461, 0.536, 0.6696], ["O", 0.2521, 0.6484, 0.3853], ["Si", 0.0009, 0.6349, 0.433], ["O", 0.0457, 0.3607, 0.7137], ["O", 0.663, 0.0287, 0.8043], ["Si", 0.8802, 0.8628, 0.7894], ["O", 0.7875, 0.8991, 0.4325], ["O", 0.5226, 0.4115, 0.356], ["O", 0.0808, 0.2045, 0.6467], ["O", 0.1033, 0.5832, 0.5471], ["O", 0.844, 0.6808, 0.6687], ["Si", 0.7991, 0.8602, 0.4885], ["O", 0.7793, 0.9084, 0.3154], ["Si", 0.1164, 0.5839, 0.8486], ["Si", 0.7307, 0.1635, 0.6083], ["Si", 0.4804, 0.4848, 0.312], ["O", 0.6805, 0.4748, 0.5376], ["Si", 0.9, 0.7307, 0.2354], ["O", 0.6305, 0.4635, 0.4434], ["Si", 0.357, 0.1472, 0.4787], ["O", 0.4157, 0.4286, 0.5306], ["O", 0.969, 0.1352, 0.5601], ["Si", 0.1138, 0.135, 0.8477], ["O", 0.3889, 0.9677, 0.8483], ["O", 0.9868, 0.8886, 0.3572], ["Si", 0.3878, 0.0656, 0.7249], ["Si", 0.3082, 0.7782, 0.6793], ["O", 0.7402, 0.9393, 0.5226], ["O", 0.5462, 0.1093, 0.7388], ["Si", 0.2596, 0.9867, 0.8259], ["O", 0.2235, 0.1943, 0.4897], ["O", 0.973, 0.5888, 0.864], ["O", 0.2991, 0.6883, 0.4789], ["O", 0.9516, 0.6302, 0.3769], ["O", 0.4241, 0.9144, 0.4159], ["O", 0.1556, 0.8202, 0.3126], ["Si", 0.6093, 0.8651, 0.8148], ["O", 0.9691, 0.9251, 0.4998], ["O", 0.2255, 0.0763, 0.8627], ["Si", 0.3598, 0.8122, 0.8615], ["O", 0.4716, 0.224, 0.5206], ["O", 0.3482, 0.8953, 0.2406], ["O", 0.2575, 0.0679, 0.2636], ["O", 0.4885, 0.3428, 0.6079], ["O", 0.597, 0.6386, 0.2923], ["O", 0.2012, 0.7188, 0.6331], ["O", 0.1323, 0.8255, 0.8218], ["Si", 0.6341, 0.9109, 0.6661], ["O", 0.413, 0.1865, 0.6847], ["Si", 0.8383, 0.1099, 0.5248], ["O", 0.1786, 0.4157, 0.499], ["O", 0.3559, 0.5017, 0.3383], ["O", 0.5175, 0.7727, 0.3687], ["O", 0.0696, 0.8342, 0.2244], ["Si", 0.8298, 0.0599, 0.4179], ["O", 0.2977, 0.9082, 0.7023], ["O", 0.147, 0.464, 0.8696], ["O", 0.6908, 0.0535, 0.3948], ["O", 0.8893, 0.6327, 0.4717], ["O", 0.2769, 0.7034, 0.8129], ["O", 0.6752, 0.3301, 0.8976], ["O", 0.9945, 0.0738, 0.8926], ["O", 0.0372, 0.0891, 0.2886], ["Si", 0.6888, 0.1124, 0.7537], ["O", 0.0798, 0.2378, 0.8081], ["Si", 0.0302, 0.3183, 0.6573], ["O", 0.8841, 0.1573, 0.4676], ["O", 0.4675, 0.8392, 0.6618], ["O", 0.867, 0.2608, 0.6413], ["Si", 0.2004, 0.3826, 0.8329], ["O", 0.5073, 0.9698, 0.3202], ["Si", 0.3641, 0.6501, 0.3467], ["Si", 0.9588, 0.4138, 0.7479], ["Si", 0.4493, 0.8585, 0.2738], ["Si", 0.5414, 0.9325, 0.3746], ["O", 0.9282, 0.9332, 0.6332], ["Si", 0.8345, 0.82, 0.676], ["Si", 0.1244, 0.028, 0.5189], ["O", 0.2404, 0.9904, 0.4955], ["O", 0.8362, 0.5946, 0.2004], ["Si", 0.2094, 0.9019, 0.2596], ["Si", 0.9786, 0.7346, 0.8483], ["O", 0.2526, 0.3024, 0.8689], ["Si", 0.2879, 0.7639, 0.429], ["O", 0.8806, 0.8796, 0.7303], ["Si", 0.3414, 0.6435, 0.7701], ["O", 0.3697, 0.4143, 0.4355], ["O", 0.7036, 0.6956, 0.4972], ["O", 0.7417, 0.8449, 0.8173], ["O", 0.0333, 0.514, 0.4538], ["O", 0.5984, 0.1816, 0.6219], ["O", 0.2258, 0.7123, 0.8944], ["O", 0.0196, 0.9918, 0.8102], ["Si", 0.7278, 0.5646, 0.4871], ["Si", 0.9976, 0.7552, 0.3364], ["O", 0.1507, 0.7818, 0.4346], ["O", 0.0495, 0.5004, 0.7935], ["Si", 0.1522, 0.5493, 0.4962], ["Si", 0.0255, 0.0808, 0.6068], ["Si", 0.0883, 0.5745, 0.6064], ["Si", 0.4869, 0.3779, 0.4129], ["O", 0.9288, 0.5214, 0.7155], ["O", 0.9523, 0.8006, 0.8974], ["O", 0.8712, 0.7137, 0.8038], ["O", 0.8863, 0.6806, 0.2923], ["O", 0.6841, 0.4088, 0.6736], ["O", 0.5067, 0.7636, 0.7704], ["O", 0.1441, 0.059, 0.5766], ["O", 0.3424, 0.7009, 0.2936], ["Si", 0.943, 0.9989, 0.3337], ["Si", 0.6892, 0.8002, 0.2717], ["O", 0.7989, 0.8012, 0.231], ["Si", 0.2957, 0.3747, 0.489], ["O", 0.9507, 0.1067, 0.377], ["O", 0.7648, 0.1906, 0.5493], ["O", 0.7117, 0.0222, 0.7106], ["O", 0.1234, 0.4537, 0.6229], ["O", 0.5822, 0.8516, 0.2494], ["O", 0.275, 0.6526, 0.7182], ["O", 0.4301, 0.371, 0.2679], ["O", 0.8105, 0.2728, 0.7601], ["O", 0.5118, 0.8201, 0.8646], ["H", 0.4314, 0.4049, 0.2352], ["H", 0.8994, 0.5903, 0.1767], ["H", 0.353, 0.1433, 0.2675], ["H", 0.1279, 0.0975, 0.2804], ["H", 0.0122, 0.1409, 0.9182], ["H", 0.7517, 0.3967, 0.8774], ["H", 0.5915, 0.2945, 0.8779], ["H", 0.9604, 0.8936, 0.8966]]}, "structure_after_r2scan": {"lattice_angstrom": [[10.97, 0.0, 0.0], [-5.485, 9.5, 0.0], [0.0, 0.0, 27.266]], "sites_fractional": [["W", 0.1905, 0.7037, 0.0489], ["S", 0.8569, 0.3703, 0.9914], ["S", 0.855, 0.371, 0.1067], ["W", 0.3558, 0.0372, 0.049], ["S", 0.024, 0.7039, 0.9914], ["S", 0.0237, 0.704, 0.1056], ["W", 0.1899, 0.2037, 0.0495], ["S", 0.8557, 0.8718, 0.9918], ["S", 0.8558, 0.8695, 0.1066], ["W", 0.3559, 0.5369, 0.0492], ["S", 0.023, 0.2058, 0.9933], ["S", 0.0231, 0.2042, 0.1072], ["W", 0.5233, 0.871, 0.0491], ["S", 0.1892, 0.5363, 0.9918], ["S", 0.1905, 0.5383, 0.1072], ["W", 0.5223, 0.3701, 0.0483], ["S", 0.1891, 0.0375, 0.9913], ["S", 0.1892, 0.0365, 0.1067], ["W", 0.6893, 0.7038, 0.0487], ["S", 0.355, 0.3701, 0.9913], ["S", 0.3571, 0.3705, 0.1067], ["W", 0.8556, 0.0371, 0.0497], ["S", 0.5219, 0.7036, 0.9914], ["S", 0.5233, 0.704, 0.1066], ["W", 0.6893, 0.2039, 0.0489], ["S", 0.3571, 0.8712, 0.9914], ["S", 0.3565, 0.8708, 0.1065], ["W", 0.8556, 0.5369, 0.0484], ["S", 0.5223, 0.2029, 0.9911], ["S", 0.5224, 0.2041, 0.1064], ["W", 0.0227, 0.8708, 0.0487], ["S", 0.6893, 0.5374, 0.9906], ["S", 0.6877, 0.5364, 0.1056], ["W", 0.023, 0.3721, 0.05], ["S", 0.6901, 0.0375, 0.9915], ["S", 0.6888, 0.0375, 0.1069], ["O", 0.6905, 0.9969, 0.615], ["Si", 0.5439, 0.2722, 0.6502], ["Si", 0.5102, 0.3609, 0.5518], ["O", 0.3014, 0.0634, 0.7743], ["O", 0.3052, 0.4875, 0.788], ["O", 0.6687, 0.7825, 0.6655], ["O", 0.4116, 0.1996, 0.425], ["O", 0.9259, 0.532, 0.619], ["Si", 0.8434, 0.5312, 0.6693], ["O", 0.2458, 0.6419, 0.3848], ["Si", 0.9951, 0.6268, 0.4343], ["O", 0.0418, 0.355, 0.7133], ["O", 0.6723, 0.0223, 0.8038], ["Si", 0.874, 0.8522, 0.7892], ["O", 0.7842, 0.8914, 0.4324], ["O", 0.5163, 0.4046, 0.3558], ["O", 0.0802, 0.2013, 0.6456], ["O", 0.1021, 0.5804, 0.5472], ["O", 0.8392, 0.6751, 0.6672], ["Si", 0.7939, 0.8522, 0.4884], ["O", 0.7757, 0.8981, 0.3153], ["Si", 0.1148, 0.578, 0.8489], ["Si", 0.7279, 0.1574, 0.6076], ["Si", 0.4732, 0.4774, 0.3116], ["O", 0.6735, 0.4668, 0.5382], ["Si", 0.9011, 0.7261, 0.2365], ["O", 0.6245, 0.4555, 0.4435], ["Si", 0.3512, 0.1404, 0.4786], ["O", 0.4086, 0.4194, 0.5313], ["O", 0.9657, 0.1277, 0.5595], ["Si", 0.1061, 0.1284, 0.8467], ["O", 0.3852, 0.9622, 0.848], ["O", 0.9851, 0.8828, 0.3586], ["Si", 0.3837, 0.0583, 0.7269], ["Si", 0.304, 0.7752, 0.6794], ["O", 0.7358, 0.9327, 0.5221], ["O", 0.538, 0.0909, 0.7414], ["Si", 0.255, 0.9813, 0.8271], ["O", 0.2171, 0.1869, 0.4897], ["O", 0.9719, 0.5834, 0.864], ["O", 0.2958, 0.6804, 0.4782], ["O", 0.9449, 0.6226, 0.3784], ["O", 0.418, 0.9074, 0.416], ["O", 0.1517, 0.8085, 0.3151], ["Si", 0.6076, 0.857, 0.8148], ["O", 0.9636, 0.9152, 0.5002], ["O", 0.2125, 0.0639, 0.8636], ["Si", 0.3569, 0.8071, 0.8611], ["O", 0.4656, 0.2169, 0.5204], ["O", 0.3448, 0.8906, 0.2422], ["O", 0.2629, 0.0629, 0.2761], ["O", 0.4812, 0.3321, 0.6085], ["O", 0.5909, 0.6316, 0.2929], ["O", 0.1981, 0.7156, 0.6328], ["O", 0.1291, 0.8199, 0.821], ["Si", 0.6297, 0.9062, 0.6653], ["O", 0.4143, 0.1806, 0.6865], ["Si", 0.835, 0.1032, 0.5245], ["O", 0.1738, 0.4091, 0.4997], ["O", 0.3498, 0.4939, 0.339], ["O", 0.5117, 0.7643, 0.3703], ["O", 0.0699, 0.8409, 0.2289], ["Si", 0.8264, 0.0521, 0.4177], ["O", 0.2902, 0.9025, 0.7029], ["O", 0.1474, 0.4581, 0.868], ["O", 0.6855, 0.0449, 0.3962], ["O", 0.8829, 0.6228, 0.4731], ["O", 0.2739, 0.6981, 0.812], ["O", 0.6862, 0.3343, 0.8897], ["O", 0.9863, 0.071, 0.891], ["O", 0.0336, 0.0783, 0.2882], ["Si", 0.6871, 0.1047, 0.7538], ["O", 0.0714, 0.2316, 0.8064], ["Si", 0.0276, 0.3134, 0.657], ["O", 0.8817, 0.1499, 0.4673], ["O", 0.4635, 0.8396, 0.6612], ["O", 0.8651, 0.2553, 0.6398], ["Si", 0.1965, 0.3755, 0.8302], ["O", 0.5059, 0.9624, 0.3207], ["Si", 0.3594, 0.6431, 0.347], ["Si", 0.9548, 0.4082, 0.7478], ["Si", 0.4478, 0.8528, 0.2736], ["Si", 0.5366, 0.9246, 0.3752], ["O", 0.9227, 0.9284, 0.6335], ["Si", 0.8273, 0.8126, 0.6757], ["Si", 0.1186, 0.0195, 0.5191], ["O", 0.2356, 0.9838, 0.4956], ["O", 0.8524, 0.5861, 0.2052], ["Si", 0.2091, 0.8985, 0.2637], ["Si", 0.9757, 0.7277, 0.8476], ["O", 0.2516, 0.294, 0.8641], ["Si", 0.2823, 0.7565, 0.4287], ["O", 0.8702, 0.8695, 0.7301], ["Si", 0.3389, 0.6396, 0.7693], ["O", 0.3646, 0.407, 0.4361], ["O", 0.6974, 0.6874, 0.4969], ["O", 0.7331, 0.8258, 0.8177], ["O", 0.0288, 0.5066, 0.4545], ["O", 0.5961, 0.1761, 0.6216], ["O", 0.2238, 0.706, 0.8937], ["O", 0.011, 0.9856, 0.8087], ["Si", 0.7209, 0.5557, 0.4876], ["Si", 0.9932, 0.7477, 0.3377], ["O", 0.1449, 0.7735, 0.436], ["O", 0.0453, 0.4947, 0.7932], ["Si", 0.1489, 0.5436, 0.4965], ["Si", 0.0217, 0.0746, 0.6069], ["Si", 0.0856, 0.5705, 0.6065], ["Si", 0.4812, 0.3706, 0.4126], ["O", 0.9277, 0.5173, 0.7147], ["O", 0.9443, 0.7926, 0.8955], ["O", 0.8708, 0.7049, 0.8018], ["O", 0.8817, 0.6765, 0.2938], ["O", 0.6819, 0.4036, 0.6727], ["O", 0.504, 0.7608, 0.7694], ["O", 0.1395, 0.0509, 0.5767], ["O", 0.3421, 0.6952, 0.2937], ["Si", 0.939, 0.9899, 0.3335], ["Si", 0.6858, 0.7917, 0.271], ["O", 0.7942, 0.7898, 0.2307], ["Si", 0.2901, 0.3673, 0.4894], ["O", 0.9454, 0.0986, 0.3763], ["O", 0.7621, 0.1849, 0.5485], ["O", 0.7103, 0.0192, 0.7088], ["O", 0.1205, 0.4494, 0.6227], ["O", 0.5805, 0.8458, 0.2494], ["O", 0.2723, 0.6482, 0.7172], ["O", 0.4201, 0.364, 0.2675], ["O", 0.8041, 0.2677, 0.7577], ["O", 0.5082, 0.8141, 0.8637], ["H", 0.4158, 0.3922, 0.2344], ["H", 0.8858, 0.5922, 0.172], ["H", 0.3508, 0.1424, 0.2659], ["H", 0.1276, 0.0914, 0.2827], ["H", 0.0021, 0.1364, 0.9172], ["H", 0.7734, 0.4154, 0.8793], ["H", 0.6129, 0.351, 0.8781], ["H", 0.9522, 0.8854, 0.8959]]}, "definitions": "The barrier for holes is the channel's valence edge less the insulator's, and that for electrons is the insulator's conduction edge less the channel's. By our own rule, the glass's valence edge passes over one filled level for every 20 anions, which in oxides usually puts it 0.2 to 0.7 eV under the highest, and with nitrogen can put it further. Its conduction edge passes over up to as many empty levels that are spread over fewer than ten atoms.", "run_times": ["r²SCAN and HSE06 on the channel in our DFT code, 2 runs (3 to 12 atoms): 22 to 28 s each on 16 vCPUs (AMD EPYC, Intel Xeon).", "melt, quench and vibrations of the glass with PET-MAD, 6 runs (117 atoms): 2,438 to 2,602 s each on 4 vCPUs (AMD EPYC).", "r²SCAN relaxation of the glass in our DFT code, 6 runs (117 atoms): 114 to 294 s each on 16 vCPUs (AMD EPYC, Intel Xeon).", "levels of the glass in our DFT code, once with HSE06 and twice with dielectric-dependent PBE0, 6 runs (117 atoms): 205 to 374 s each on 16 vCPUs (AMD EPYC, Intel Xeon).", "melt and quench of the film with PET-MAD, 16 runs (138 atoms): 1,742 to 2,291 s each on 4 vCPUs (AMD EPYC).", "relaxation of the sheet on the film with PET-MAD and D3, 16 runs (174 atoms): 296 to 808 s each on 4 vCPUs (AMD EPYC, Intel Xeon).", "r²SCAN+rVV10 relaxation of the stack in our DFT code, 16 runs (174 atoms): 62 to 359 s each on 16 vCPUs (AMD EPYC, Intel Xeon)."]}